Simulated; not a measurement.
{"formula": "CuMo2SbO8", "space_group": "C2/c", "property": "electric field gradients and quadrupole couplings", "method": {"name": "r²SCAN", "program": "dft", "known_error": "In our tests on 74 crystals, 83 quadrupole couplings of various elements lay typically 10% from the measured ones, and within 25% four times in five, though small ones can be far off."}, "notes": ["The gradients are for atoms at rest. Vzz is the tensor's principal value of largest size. A coupling is the size of eQVzz/h, for the isotope's tabulated quadrupole moment Q (Stone, IAEA, INDC(NDS)-0833, 2021). A site's number counts its element's sites in the structure's order.", "Spin–orbit coupling is left out, which can move the gradients at and beside Sb. In our tests it moved some heavy elements' by next to nothing, and Bi's in Bi₂Se₃ by over half.", "The remaining notes are on the crystal's structure and ground state.", "r²SCAN binds monovalent Cu in oxides too weakly against divalent Cu and the metal, by about 0.1 eV for each Cu atom in our test against measurement. So it makes Cu₂O unstable against CuO and Cu, though the real one is stable.", "r²SCAN puts Cu's and Ag's filled d levels too high, so such a compound's gap is typically 0.8 to 1.5 eV too narrow, and can close."], "caution": "Some of these results are doubtful; see the notes after them.", "values": {"sites": {"Cu": {"Vzz_1e21_V_per_m2": -2.28, "asymmetry": 0.82, "Vzz_axis": "at 27° to its shortest bond (to O)", "isotope": "63Cu", "quadrupole_coupling_size_MHz": 12.1, "highest_NQR_line_MHz": 6.71}, "Mo": {"Vzz_1e21_V_per_m2": -9.8, "asymmetry": 0.69, "isotope": "95Mo", "quadrupole_coupling_size_MHz": 5.22, "highest_NQR_line_MHz": 1.45}, "Sb": {"Vzz_1e21_V_per_m2": -34.9, "asymmetry": 0.34, "isotope": "121Sb", "quadrupole_coupling_size_MHz": 459, "highest_NQR_line_MHz": 135}, "O1": {"Vzz_1e21_V_per_m2": -7.55, "asymmetry": 0.78, "isotope": "17O", "quadrupole_coupling_size_MHz": 4.67, "highest_NQR_line_MHz": 1.28}, "O2": {"Vzz_1e21_V_per_m2": 2.93, "asymmetry": 0.61, "isotope": "17O", "quadrupole_coupling_size_MHz": 1.82, "highest_NQR_line_MHz": 0.513}, "O3": {"Vzz_1e21_V_per_m2": 2.63, "asymmetry": 0.71, "isotope": "17O", "quadrupole_coupling_size_MHz": 1.63, "highest_NQR_line_MHz": 0.452}, "O4": {"Vzz_1e21_V_per_m2": 5.03, "asymmetry": 0.79, "isotope": "17O", "quadrupole_coupling_size_MHz": 3.11, "highest_NQR_line_MHz": 0.852}}}, "structure": {"cell": {"a": 21.811, "b": 4.907, "c": 5.561, "beta": 100.56}, "sites": [["Cu", "4c", 0.25, 0.25, 0], ["Mo", "8f", 0.1379, 0.2425, 0.2758], ["Sb", "4e", 0, 0.6915, 0.25], ["O", "8f", 0.0525, 0.4108, 0.1179], ["O", "8f", 0.1049, 0.0365, 0.4834], ["O", "8f", 0.1613, 0.4583, 0.9512], ["O", "8f", 0.2112, 0.0823, 0.2802]], "relaxed_in": "r²SCAN", "starting_structure": "a measured one from the Crystallography Open Database"}, "ground_state": {"method": "r²SCAN", "program": "dft", "energy_above_hull_meV_per_atom": 4, "magnetic_order": "none"}, "notes_on_the_results": {"notes": ["By Löwdin's projections, Cu's d orbitals hold 9.56 electrons, and dxy + dx²−y² − (dxz + dyz)/2 − dz² is +0.01, with z along the axis of Vzz. These counts move charge from anions to cations, so they compare only between sites with like neighbours, and to about 0.03 electron. A positive imbalance makes Vzz more positive, but uneven p orbitals, which aren't counted, often outweigh it.", "Where the asymmetry is near 1, Vzz's sign and axis say little."]}, "run_times": {"this_property": ["r²SCAN single point with electric field gradients (24 atoms, 144 k-points): 17 s on 16 vCPUs (AMD EPYC).", "r²SCAN single point (24 atoms, 144 k-points): 20 s on 16 vCPUs (AMD EPYC).", "Together these used 9.9 vCPU-minutes."]}}